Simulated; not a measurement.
{"formula": "SrCa2CdBr8", "space_group": "P2/m", "property": "electric field gradients and quadrupole couplings", "method": {"name": "r²SCAN+rVV10", "program": "dft", "known_error": "In our tests on 74 crystals, 83 quadrupole couplings of various elements lay typically 10% from the measured ones, and within 25% four times in five, though small ones can be far off."}, "notes": ["The gradients are for atoms at rest. Vzz is the tensor's principal value of largest size. A coupling is the size of eQVzz/h, for the isotope's tabulated quadrupole moment Q (Stone, IAEA, INDC(NDS)-0833, 2021). A site's number counts its element's sites in the structure's order.", "The remaining notes are on the crystal's structure and ground state.", "The gap of a halide in r²SCAN+rVV10 is typically 25 to 35% too narrow, by our tests."], "caution": "Some of these results are doubtful; see the notes after them.", "values": {"sites": {"Sr": {"Vzz_1e21_V_per_m2": 2.22, "asymmetry": 0.84, "isotope": "87Sr", "quadrupole_coupling_size_MHz": 16.4, "highest_NQR_line_MHz": 2.56}, "Ca": {"Vzz_1e21_V_per_m2": -0.58, "asymmetry": 0.56, "isotope": "43Ca", "quadrupole_coupling_size_MHz": 0.567, "highest_NQR_line_MHz": 0.118}, "Cd": {"Vzz_1e21_V_per_m2": 3.0, "asymmetry": 0.1}, "Br1": {"Vzz_1e21_V_per_m2": -8.11, "asymmetry": 0.0, "Vzz_axis": "at 81° to its shortest bond (to Ca)", "isotope": "79Br", "quadrupole_coupling_size_MHz": 60.5, "highest_NQR_line_MHz": 30.3}, "Br2": {"Vzz_1e21_V_per_m2": 16.3, "asymmetry": 0.9, "Vzz_axis": "towards a neighbouring Cd", "isotope": "79Br", "quadrupole_coupling_size_MHz": 122, "highest_NQR_line_MHz": 68.5}, "Br3": {"Vzz_1e21_V_per_m2": 16.2, "asymmetry": 0.81, "Vzz_axis": "towards a neighbouring Cd", "isotope": "79Br", "quadrupole_coupling_size_MHz": 121, "highest_NQR_line_MHz": 66.8}}}, "structure": {"cell": {"a": 6.523, "b": 8.634, "c": 6.89, "beta": 90.25}, "sites": [["Sr", "1a", 0, 0, 0], ["Ca", "2l", 0.5, 0.2584, 0.5], ["Cd", "1b", 0, 0.5, 0], ["Br", "2m", 0.2629, 0, 0.6424], ["Br", "2n", 0.2474, 0.5, 0.6618], ["Br", "4o", 0.2463, 0.27, 0.1542]], "relaxed_in": "r²SCAN+rVV10", "starting_structure": "a calculated one from the Alexandria database"}, "ground_state": {"method": "r²SCAN+rVV10", "program": "dft", "energy_above_hull_meV_per_atom": 38, "magnetic_order": "none"}, "notes_on_the_results": {"notes": ["By Löwdin's projections, Br1's p orbital along the axis of Vzz holds 1.88 electrons, and the two across it 1.81 each on average; Br2's p orbital along the axis of Vzz holds 1.79 electrons, and the two across it 1.88 each on average; Br3's p orbital along the axis of Vzz holds 1.79 electrons, and the two across it 1.87 each on average. These counts move charge from anions to cations, so they compare only between sites with like neighbours, and to about 0.03 electron. In our tests an imbalance of under 0.2 electron followed the gradient poorly.", "Where the asymmetry is near 1, Vzz's sign and axis say little."]}, "run_times": {"this_property": ["r²SCAN+rVV10 single point with electric field gradients (12 atoms, 96 k-points): 12 s on 16 vCPUs (Intel Xeon).", "r²SCAN+rVV10 single point (12 atoms, 96 k-points): 12 s on 16 vCPUs (Intel Xeon).", "Together these used 6.4 vCPU-minutes."]}}